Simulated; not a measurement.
{"material": "amorphous SiO₂/largely crystalline HfO₂ with an oxide layer of 75% Ca and 25% Ti", "family": "dipole layers between amorphous silica and largely crystalline hafnia", "design": {"dopant": "Ti", "codopant": "Ca", "share": 75}, "added_cations_1e14_per_cm2": {"Ca": 5.44, "Ti": 1.81}, "method": "Learned potentials made this structure. NEP89 quenched the two films, and PET-MAD relaxed them, and then, with every mass set to 25 u, melted the middle of the stack at 5000 K, held it at 3200 K for 4.5 ps, cooled it to 1400 K in 9 ps and then to 100 K, and relaxed it. r²SCAN at 500 eV (PAW, Γ point, dipole correction) then relaxed it for up to 12 steps, towards 0.12 eV/Å. Atoms tagged 0 stayed where the potentials put them, and those tagged 2 moved as one body. The undoped stacks' and crystalline oxides' values were calculated beforehand in the DFT code, with the same PAW files. A threshold shift is the vacuum step of a blank, which is the same stack with a layer of HfO₂, less this stack's.", "check_against_measurements": "This method missed its check: for six elements, differences between mean shifts were 0.32 V off, where 0.25 was allowed and predicting no change gives 0.44. That supports a large change's direction, and not its size. The other quantities are unchecked. No measured shift was compared for Ca. Measured with Ti alone, in other stacks: about +0.25 V for 1 nm of its oxide (Maeng et al., Applied Physics Letters 96, 082905, 2010).", "limits": "There is no silicon channel, gate metal or fixed charge, and the layer was put at the interface by hand. The potentials have no explicit long-range electrostatics. PET-MAD's energies favour large dipoles more than r²SCAN's do, so it probably exaggerates differences between layers. The slab's free faces can set its gap. The melt's height is fixed by an assumed volume for each oxide, which the added thickness mostly repeats.", "note": "This is one small glass. Its step scatters from glass to glass by 0.6 to 1.2 V, depending on the layer, so only the mean of many is a prediction. A state's shares are as the DFT code divides it among the atoms, and another division would give other shares.", "zero_of_the_shifts": "The blank only adds HfO₂ to HfO₂, which should shift nothing, yet its vacuum step lies 0.26 ± 0.05 V from that of the stack with no layer, for an unknown cause. So the zero of these shifts is unsure by about that much, and those from the blank were mostly more negative than the measured ones.", "threshold_shift_of_all_cells_V": {"mean": -0.563, "standard_error": 0.072, "cells": 128, "mean_from_the_stack_with_no_layer": -0.298}, "r2SCAN": {"vacuum_step_hafnia_less_silica_eV": -1.322, "slab_gap_eV": 3.724, "highest_filled_state_shares": {"O": 0.94, "Si": 0.04, "Hf": 0.0, "Ti": 0.0, "Ca": 0.02}, "lowest_empty_state_shares": {"O": 0.23, "Si": 0.01, "Hf": 0.04, "Ti": 0.7, "Ca": 0.03}, "threshold_shift_V": 0.548, "largest_force_left_eV_per_angstrom": 0.098, "dopants": {"Ca": {"effective_coordination_number": 4.51, "oxygen_bond_angstrom": 2.333, "share_of_its_oxygens_on_Si": 0.5, "share_of_its_oxygens_on_Hf": 0.45}, "Ti": {"effective_coordination_number": 3.8, "oxygen_bond_angstrom": 1.816, "share_of_its_oxygens_on_Si": 0.38, "share_of_its_oxygens_on_Hf": 0.38}}, "Si_O_Si_bridges": 42, "oxygens_on_one_Si": 12, "O_O_bonds": 0}, "structure_from_the_learned_potentials": {"cell_angstrom": [10.5, 10.5, 29.0], "elements": "O O O O O O Si O O O O Si O Si O O O O O O Si Si O O O Si O O Si Si O O Si O O O Si Si O O O Si O Si O Si O O O O O Si Si Si O O Si Si O Si O Si O Si O O O Si O O O Si O O O Hf O O O Hf Hf Hf O O O Hf Hf O O O O O O O O O O O Hf O O Hf O Hf O Hf O O Hf Hf O O Hf O O Hf Hf Hf O O O O O Hf Hf Hf O O O O O O Hf O O O Hf Hf O O Hf Hf O O Ti O Ca Ca Ca O Ca Ca O Ca O O O O O O Ti O", "tags": "100011010110110101000100011010111101001101001011100110001101101100100010121122221211212212122221111112212112212121122112222121111212211211122212111111111111111111", "positions_angstrom": [[9.44, 4.083, 12.566], [0.661, 9.747, 8.435], [6.392, 0.08, 6.17], [7.056, 6.276, 8.06], [9.039, 1.101, 12.192], [6.54, 4.555, 10.007], [3.548, 4.322, 8.682], [5.366, 6.969, 14.4], [1.014, 5.761, 5.812], [2.164, 9.041, 10.712], [6.968, 4.657, 14.495], [2.032, 4.522, 6.111], [5.231, 5.959, 12.01], [7.145, 9.719, 10.131], [0.21, 8.219, 6.317], [8.832, 2.133, 9.761], [8.786, 9.761, 7.16], [3.913, 5.201, 9.973], [6.623, 9.384, 8.584], [3.448, 2.837, 9.329], [7.683, 5.137, 8.991], [6.804, 6.276, 14.696], [4.848, 4.446, 7.713], [6.923, 8.059, 6.235], [3.56, 4.6, 5.459], [10.25, 6.242, 9.797], [3.94, 5.522, 16.076], [0.083, 6.417, 8.224], [1.577, 10.153, 9.696], [8.781, 2.547, 8.184], [7.21, 8.401, 11.19], [3.085, 5.831, 13.717], [2.674, 9.184, 12.252], [7.736, 6.87, 13.473], [0.452, 0.403, 6.057], [1.568, 3.653, 12.492], [10.4, 6.648, 6.613], [6.131, 1.59, 6.738], [0.544, 5.014, 10.492], [9.396, 8.552, 12.887], [1.228, 3.154, 5.662], [2.528, 5.638, 15.266], [7.602, 1.926, 7.297], [0.953, 1.858, 6.623], [0.033, 7.589, 10.685], [5.069, 4.354, 6.106], [8.689, 5.913, 9.982], [6.282, 0.376, 10.767], [8.759, 10.076, 10.017], [2.431, 1.623, 7.233], [10.278, 2.245, 7.677], [0.419, 4.648, 12.108], [9.47, 0.884, 10.674], [3.51, 1.493, 8.425], [5.62, 2.829, 5.786], [5.017, 1.381, 7.891], [7.751, 8.316, 12.704], [5.184, 4.737, 10.941], [8.871, 6.285, 6.127], [4.346, 6.676, 13.153], [0.634, 0.743, 10.492], [7.275, 6.494, 6.468], [5.002, 3.35, 11.704], [0.176, 7.68, 12.302], [2.263, 4.556, 7.723], [8.531, 4.134, 8.052], [7.076, 9.419, 13.68], [10.399, 9.663, 6.99], [6.222, 5.468, 5.713], [3.064, 0.186, 9.234], [1.352, 8.55, 13.036], [7.186, 9.444, 7.049], [9.795, 5.221, 15.417], [4.101, 10.204, 23.528], [4.081, 6.587, 19.878], [9.561, 7.837, 19.432], [9.337, 2.557, 21.527], [7.597, 7.764, 23.483], [7.603, 10.206, 23.531], [5.848, 3.805, 23.111], [5.865, 2.844, 19.322], [7.6, 1.146, 22.006], [0.231, 9.858, 16.012], [2.436, 9.15, 17.645], [4.098, 2.511, 23.478], [0.532, 10.463, 17.908], [4.103, 6.391, 22.005], [9.35, 0.027, 21.717], [5.736, 1.426, 14.13], [4.097, 4.954, 23.536], [9.614, 6.684, 17.764], [2.343, 2.551, 21.526], [0.603, 4.95, 23.541], [9.345, 7.805, 21.525], [5.852, 0.028, 21.714], [7.65, 6.891, 19.733], [1.724, 4.342, 15.854], [1.528, 6.899, 15.619], [2.308, 2.492, 19.407], [6.112, 9.572, 18.425], [9.448, 1.419, 17.825], [5.852, 9.056, 23.103], [5.846, 2.554, 21.523], [4.192, 5.436, 18.004], [7.598, 4.955, 23.54], [9.378, 2.839, 19.28], [7.575, 4.016, 19.615], [0.593, 2.508, 23.481], [9.347, 3.805, 23.115], [5.673, 7.964, 19.491], [5.852, 5.275, 21.721], [3.962, 9.079, 19.578], [7.6, 6.394, 22.011], [3.943, 3.773, 19.146], [7.598, 1.435, 19.767], [2.354, 9.053, 23.104], [0.604, 6.388, 22.008], [7.623, 0.335, 17.98], [9.115, 4.164, 17.699], [2.359, 7.8, 21.519], [7.592, 2.512, 23.484], [4.107, 7.761, 23.476], [9.351, 5.278, 21.729], [2.288, 7.798, 19.316], [4.1, 1.142, 22.003], [0.477, 5.099, 17.232], [0.605, 6.645, 19.978], [7.49, 6.617, 16.113], [0.555, 1.421, 19.887], [0.608, 7.759, 23.475], [5.803, 1.567, 17.76], [2.352, 5.273, 21.718], [9.351, 9.057, 23.109], [0.819, 3.763, 18.812], [5.754, 6.714, 17.988], [0.601, 10.2, 23.534], [7.608, 5.546, 18.028], [4.095, 10.47, 18.08], [4.128, 1.322, 19.825], [2.348, 0.025, 21.715], [0.599, 1.14, 22.008], [2.349, 3.804, 23.111], [0.676, 9.119, 19.437], [5.853, 7.803, 21.519], [8.86, 4.188, 14.303], [8.615, 2.566, 14.904], [2.35, 9.055, 15.384], [3.063, 2.217, 11.957], [9.273, 0.487, 14.368], [7.384, 0.286, 15.965], [6.825, 2.004, 12.045], [6.452, 2.809, 15.804], [0.339, 6.171, 12.83], [9.689, 7.507, 15.573], [2.313, 1.182, 17.867], [2.242, 6.15, 18.085], [4.507, 10.046, 16.035], [3.866, 8.134, 12.624], [2.959, 0.115, 12.85], [8.966, 9.384, 18.269], [5.945, 10.369, 14.88], [6.025, 4.228, 17.642]]}, "structure_after_r2SCAN": {"cell_angstrom": [10.5, 10.5, 29.0], "elements": "O O O O O O Si O O O O Si O Si O O O O O O Si Si O O O Si O O Si Si O O Si O O O Si Si O O O Si O Si O Si O O O O O Si Si Si O O Si Si O Si O Si O Si O O O Si O O O Si O O O Hf O O O Hf Hf Hf O O O Hf Hf O O O O O O O O O O O Hf O O Hf O Hf O Hf O O Hf Hf O O Hf O O Hf Hf Hf O O O O O Hf Hf Hf O O O O O O Hf O O O Hf Hf O O Hf Hf O O Ti O Ca Ca Ca O Ca Ca O Ca O O O O O O Ti O", "tags": "100011010110110101000100011010111101001101001011100110001101101100100010121122221211212212122221111112212112212121122112222121111212211211122212111111111111111111", "positions_angstrom": [[9.364, 4.044, 12.397], [0.661, 9.747, 8.435], [6.392, 0.08, 6.17], [7.056, 6.276, 8.06], [9.056, 1.077, 12.162], [6.539, 4.52, 9.983], [3.548, 4.322, 8.682], [5.336, 6.989, 14.324], [1.014, 5.761, 5.812], [2.162, 9.007, 10.649], [6.877, 4.652, 14.325], [2.032, 4.522, 6.111], [5.288, 6.023, 11.916], [7.172, 9.723, 10.102], [0.21, 8.219, 6.317], [8.828, 2.128, 9.76], [8.786, 9.761, 7.16], [3.906, 5.22, 9.96], [6.623, 9.384, 8.584], [3.448, 2.837, 9.329], [7.683, 5.137, 8.991], [6.768, 6.264, 14.551], [4.848, 4.446, 7.713], [6.923, 8.059, 6.235], [3.56, 4.6, 5.459], [10.253, 6.2, 9.776], [3.937, 5.323, 15.84], [0.083, 6.417, 8.224], [1.58, 10.156, 9.678], [8.781, 2.547, 8.184], [7.243, 8.36, 11.075], [3.096, 5.806, 13.508], [2.662, 9.166, 12.178], [7.705, 6.814, 13.318], [0.452, 0.403, 6.057], [1.497, 3.583, 12.482], [10.4, 6.648, 6.613], [6.131, 1.59, 6.738], [0.559, 4.961, 10.43], [9.407, 8.485, 12.82], [1.228, 3.154, 5.662], [2.522, 5.552, 15.046], [7.602, 1.926, 7.297], [0.953, 1.858, 6.623], [0.058, 7.558, 10.627], [5.069, 4.354, 6.106], [8.691, 5.893, 9.992], [6.331, 0.379, 10.763], [8.787, 10.07, 9.982], [2.431, 1.623, 7.233], [10.278, 2.245, 7.677], [0.378, 4.581, 12.033], [9.489, 0.873, 10.649], [3.51, 1.493, 8.425], [5.62, 2.829, 5.786], [5.017, 1.381, 7.891], [7.768, 8.27, 12.587], [5.187, 4.756, 10.91], [8.871, 6.285, 6.127], [4.361, 6.7, 13.043], [0.645, 0.742, 10.477], [7.275, 6.494, 6.468], [4.992, 3.396, 11.708], [0.186, 7.618, 12.235], [2.263, 4.556, 7.723], [8.531, 4.134, 8.052], [7.075, 9.356, 13.547], [10.399, 9.663, 6.99], [6.222, 5.468, 5.713], [3.064, 0.186, 9.234], [1.37, 8.472, 12.958], [7.186, 9.444, 7.049], [9.766, 5.182, 15.223], [4.102, 10.168, 23.279], [4.088, 6.545, 19.639], [9.565, 7.803, 19.19], [9.338, 2.521, 21.277], [7.598, 7.728, 23.233], [7.604, 10.171, 23.282], [5.849, 3.769, 22.861], [5.87, 2.807, 19.095], [7.6, 1.11, 21.756], [0.214, 9.818, 15.833], [2.414, 9.132, 17.44], [4.099, 2.475, 23.228], [0.538, 10.434, 17.719], [4.104, 6.355, 21.756], [9.351, -0.009, 21.468], [5.675, 1.382, 13.9], [4.098, 4.918, 23.287], [9.636, 6.673, 17.52], [2.344, 2.515, 21.276], [0.604, 4.915, 23.291], [9.346, 7.769, 21.276], [5.853, -0.008, 21.464], [7.65, 6.848, 19.49], [1.68, 4.272, 15.616], [1.546, 6.821, 15.426], [2.314, 2.462, 19.164], [6.123, 9.545, 18.213], [9.44, 1.4, 17.57], [5.853, 9.02, 22.854], [5.847, 2.518, 21.273], [4.202, 5.389, 17.774], [7.599, 4.92, 23.291], [9.387, 2.801, 19.037], [7.582, 3.979, 19.397], [0.594, 2.473, 23.232], [9.348, 3.77, 22.866], [5.679, 7.92, 19.239], [5.852, 5.239, 21.472], [3.97, 9.03, 19.333], [7.601, 6.358, 21.761], [3.943, 3.732, 18.914], [7.591, 1.403, 19.524], [2.355, 9.017, 22.854], [0.605, 6.352, 21.759], [7.616, 0.309, 17.741], [9.134, 4.152, 17.5], [2.36, 7.764, 21.269], [7.593, 2.477, 23.234], [4.108, 7.726, 23.227], [9.352, 5.243, 21.479], [2.293, 7.76, 19.074], [4.101, 1.106, 21.754], [0.48, 5.078, 17.011], [0.606, 6.596, 19.727], [7.511, 6.594, 15.935], [0.554, 1.371, 19.632], [0.609, 7.723, 23.226], [5.777, 1.54, 17.532], [2.352, 5.237, 21.469], [9.352, 9.022, 22.859], [0.832, 3.722, 18.581], [5.737, 6.686, 17.729], [0.602, 10.164, 23.285], [7.618, 5.505, 17.815], [4.102, 10.44, 17.866], [4.131, 1.282, 19.592], [2.349, -0.011, 21.465], [0.6, 1.105, 21.758], [2.35, 3.769, 22.862], [0.676, 9.075, 19.225], [5.854, 7.768, 21.269], [8.774, 4.187, 14.135], [8.474, 2.573, 14.723], [2.336, 9.025, 15.206], [3.094, 2.215, 12.033], [9.258, 0.51, 14.316], [7.336, 0.268, 15.746], [6.899, 2.099, 11.901], [6.28, 2.809, 15.568], [0.311, 6.106, 12.755], [9.693, 7.48, 15.351], [2.325, 1.163, 17.628], [2.269, 6.113, 17.845], [4.487, 10.017, 15.831], [3.893, 8.167, 12.546], [2.89, 0.086, 12.816], [8.96, 9.375, 18.075], [5.906, 10.336, 14.662], [6.035, 4.194, 17.438]]}, "run_times": ["melt and quench of 2 cells with the learned potential PET-MAD, 64 runs (162 atoms): 3,599 to 6,695 s each on 4 vCPUs (AMD EPYC, Intel Xeon).", "r²SCAN relaxation, 128 runs (162 atoms): 122 to 796 s each on 16 vCPUs (AMD EPYC, Intel Xeon).", "HSE06 single point, 4 runs (162 atoms): 448 to 781 s each on 16 vCPUs (AMD EPYC, Intel Xeon)."]}